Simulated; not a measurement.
{"film": "amorphous In–Ga–Zn oxide (In:Ga:Zn = 2:3:1)", "defect": "one F in place of an O", "series": "F atoms in place of O in amorphous In–Ga–Zn oxide (In:Ga:Zn = 2:3:1), from site to site", "method": "Plane-wave PAW DFT in our DFT code, at the one k-point (¼, ¼, ¼) and at the film's own fixed lattice. r²SCAN found the structures, with the middle of a smooth cutoff at 330 eV in the searches and then at 540 eV. HSE06, DD-PBE0 and HISS are single points at those structures, at 510 eV. DD-PBE0 has 1/ε∞ = 0.282 of exact exchange, by the film's calculated ε∞, and HISS is a double range-separated hybrid. An even number of electrons was relaxed without spin, and then tested for a lower magnetic state in r²SCAN, but not in the hybrids. \"HSE06, relaxed\" is no single point, but has each structure converged again in HSE06. At each charge DFT relaxed starting structures about the site. Where a first round of those gave a form of the wanted sort, with an even number of electrons, a learned potential proposed more. The lowest form of that sort was taken, which needn't be the lowest in the cell. Where hops were searched, it then settled, step by step, into any lower minimum that it reaches with its charge kept, either over less than 0.2 eV or, if that minimum is no hop away, by a way no higher than its lowest hop. The film wasn't annealed about it. At +1 it's the ion F⁻ at the chosen O's site, or within 2.5 Å of it. At −1, r²SCAN searched for a form that traps two further electrons on metals, of which one lies within 4.2 Å of that site or of the ion. Where there is none, or the level (+1/−1) lies over the conduction edge, it's a shallow donor as far as this search shows, and any such trap is at most metastable. Its starts had the ion at or beside its site, so that form and level are for an ion that has had no time to diffuse away. Parting into a neutral vacancy and a distant ion is often lower, and is estimated apart, where both were calculated. That adds the vacancy's formation energy to that of the added ion that is its cell's lowest in r²SCAN, with no interaction or barrier. Charge 0 wasn't searched, since all three traps of one electron that we tested gave it to the band in a larger cell. A formation energy has the Fermi level at the same method's conduction edge, counts F from ½F₂ and O from ½O₂ at rest, and has Kumagai and Oba's correction for a charge's images. A level (q/q′) is the Fermi level at which those charges' lowest forms tie. Unless they say otherwise, levels are counted from the same method's conduction edge in the perfect cell, with its atoms at rest, so a positive one is in the band. The valence edge is that cell's highest filled level, and a level under it means that the holes would rather be in the band. Two charges' forms may lie at different places, and what is calculated from both then includes the energy of that move. The edges are from a 2×2×2 mesh through Γ. Electrons that spread over more than a quarter of the atoms are the band's, and give no value. Atoms' charges and spins, lengths and harmonic wavenumbers are r²SCAN's, the last with all but the defect's own atoms held. A free energy adds the ideal gases, those atoms' modes and an O₂'s spin states, less the chosen O's three modes for each O of the film that those atoms include or replace, and no other change in the film's vibrations or edges. To see whether the glass itself had relaxed, each of r²SCAN's forms was undone and relaxed, which can miss a gain. A form one hop away wasn't, and may include one. It's the end of a hop that was recorded, and others may end lower. In, Ga and Zn count as bonded to O, F or N within 2.65, 2.35 and 2.5 Å, and to Cl within 0.35 more. Two anions are bonded within 2.1 Å, or 2.3 with Cl. A metal's count of O leaves out an added O₂. Its bond to O is broken or made if it passes that length by 0.15 Å on both sides. Coordinates are in Å from the middle of the defect's anions, or from the O that has most of a lone hole, as are a form's distances to the chosen site and to other forms. The film's change leaves out any atom that is added or taken out, with its bonds.", "film's_making": "The film is modelled by 8 cubic, periodic and stoichiometric cells of 174 atoms, with no surface and no hydrogen of their own. A learned potential cooled each from a melt, at 10 K/ps from 1,900 to 700 K, at no pressure. r²SCAN relaxed the cells to zero pressure, though a cube keeps a shear stress of about 1 GPa, and aged them: it put a vacancy (neutral, and +2) or a proton at each O, or a hydride beside each metal atom, relaxed, undid that and relaxed again, and kept any form that was over 0.04 eV lower with no O–O or metal–metal bond. A wider search can still find lower ones. A sputtered or ALD film isn't made so, and its structure may differ.", "known_errors": "At 30 sites of ten such defects in three compositions, r²SCAN's search was repeated with up to twice the starts and other random shakes. Of their 55 forms, 51 kept their energy within 0.05 eV. The other four differed by 0.3 to 0.5 eV (20 to 35% of r²SCAN's mean gap), two each way, so a search can miss a lower form. The two that fell were among the five traps beside F or Cl, so the level (+1/−1) may well be too high, there by 0.15 eV. In cells four times as large, relaxed again in r²SCAN at the lower cutoff and with no new search, 55 formation energies moved by 0.13 eV, and 39 levels by 0.12 (root mean squares; both about 9% of that gap). Those of charged added O, of two holes and of two trapped electrons moved by up to 0.5. At the same structures, 16 r²SCAN levels differed in VASP by 0.04 eV, and 47 formation energies by 0.08 (root mean squares; 3 and 6% of that gap). From each method's conduction edge, 27 two-electron levels of added O, and of N, F or Cl in an O's place, lay on average 0.60 eV higher in r²SCAN than in the RPA with G₀W₀'s edge, and 0.42 higher in HSE06 (20 and 14% of G₀W₀'s gap). DD-PBE0's and HISS's differed from the RPA's by 2 and 4% of it (root mean squares).", "lab_check": "No energy or level of this defect in an amorphous film was compared with a measurement, so those and their trends with composition are unchecked. In crystals, the enthalpies of making ZnF₂ and GaF₃ from their metals' oxides and F₂, with O₂ given off, were compared with measured ones, at 298 K and with r²SCAN's harmonic modes. HSE06's were 2.5% off (0.05 eV for each F; a root mean square), within our bar of 0.2 eV, r²SCAN's and DD-PBE0's 3%, and HISS's 6%. In crystalline In₂O₃ and ZnO, r²SCAN's search found no form that traps further electrons. That agrees with measured films of In₂O₃ and (Mg,Zn)O, in which F is a shallow donor, though most of their F gives no carrier. HSE06's gap of amorphous InGaZnO₄ is 21% under measured ones, and DD-PBE0's and HISS's are 8 to 9% over.", "cell": {"atoms": "In24 Ga36 Zn12 O102", "side_Å": 13.04, "film's_density_g/cm³": 5.81}, "site": "cell 4, site 168 (In2Ga), an O that was chosen at random, apart from its cell's others", "that_O_in_the_perfect_film": {"its_metals_(and_how_many_O_each_has)": "Ga at 1.83 Å (4 O), In at 2.01 Å (4 O), In at 2.33 Å (6 O)", "Bader_charge_e": -1.3, "electron's_potential_energy_over_the_mean_at_O_eV": 0.05, "atoms_within_3.5_Å_of_it_xyz": "O 0.00 0.00 0.00; Ga -0.40 -1.78 0.11; In 1.56 1.00 0.79; In -2.11 0.77 -0.62; O -2.02 -1.61 -0.70; Ga 0.75 1.17 -2.42; O -2.05 1.29 1.40; O 1.66 2.05 -1.03; O -1.09 1.32 -2.33; O 0.89 -2.82 -0.57; O -0.94 -2.09 1.96; Zn -1.82 -0.23 2.48; O 1.19 -0.54 -2.98; O 3.15 -0.08 1.50"}, "cell's_gap_eV": {"r²SCAN": 1.7, "HSE06": 2.83, "DD-PBE0": 3.84, "HISS": 3.78, "HSE06, relaxed": 2.9}, "calculated_static_permittivity_in_the_correction": 12.9, "charges": [{"charge": "+1", "starting_structures": "23", "it_is": "a fluoride ion", "its_anions": [{"atom": "F", "its_metals_(and_how_many_O_each_has)": "Ga at 1.89 Å (3 O), In at 2.12 Å (3 O)", "Bader_charge_e": -0.8}], "from_the_chosen_site_Å": 0.37, "film's_change": {"furthest_move": "In by 0.36 Å"}, "atoms_within_3.5_Å_xyz": "F 0.00 0.00 0.00; Ga -0.74 -1.74 -0.02; In 1.59 1.29 0.56; O -2.11 1.41 1.11; O -2.28 -1.35 -0.88; O 0.58 -2.67 -0.74; O 1.33 2.22 -1.23; In -2.57 1.00 -0.86; O -1.25 -1.94 1.79; Ga 0.45 1.34 -2.65; Zn -2.13 -0.05 2.31; O -1.37 1.40 -2.46; O 2.90 0.03 1.41; O 0.89 -0.38 -3.14; Zn 1.71 -1.91 -2.17", "its_own_atoms'_wavenumbers_cm⁻¹": [503, 221, 156], "formation_energy_eV": {"r²SCAN": -0.82, "HSE06": -0.61, "DD-PBE0": -0.2, "HISS": -0.24, "HSE06, relaxed": -0.57}, "of_which_the_images'_correction_in_r²SCAN_eV": 0.12, "to_add_for_a_free_energy_eV": {"against": "1 bar of F₂ and 0.2 bar of O₂", "100 °C": -0.07, "250 °C": -0.09}}, {"charge": "−1", "starting_structures": "49, of which 27 shared their charge with a band, or had no bond to hold it", "it_is": "a fluoride ion, with two electrons trapped near it", "its_anions": [{"atom": "F", "its_metals_(and_how_many_O_each_has)": "In at 2.22 Å (5 O), In at 2.25 Å (5 O)", "Bader_charge_e": -0.81}], "trapped_electrons": {"of_the_highest_filled_level": "In with 3 O has 17% (and gains 0.60 e), Ga with 3 O has 15% (and gains 0.51 e)", "closest_of_those_metals": "In–Ga at 2.73 Å, against 3.47 in the perfect film"}, "from_the_chosen_site_Å": 3.27, "film's_change": {"furthest_move": "O by 0.57 Å", "move_over_0.5_Å": "1 O"}, "atoms_within_3.5_Å_xyz": "F 0.00 0.00 0.00; In 1.36 -1.50 0.90; In -1.25 0.29 1.85; Ga -1.97 0.45 -1.66; O -0.44 -1.69 2.01; O 0.64 1.22 2.35; O -2.74 -0.08 0.09; O 2.75 -0.63 -0.29; In -0.41 2.62 -1.11; O 1.66 2.28 -0.65; Ga 2.42 0.78 -1.40; O 0.31 -2.89 -0.69; O -1.14 -0.83 -2.65; Zn -1.02 -3.06 0.72", "its_own_atoms'_wavenumbers_cm⁻¹": [309, 268, 209], "trapped_electrons'_Kohn–Sham_level_from_the_conduction_edge_eV": {"r²SCAN": -1.13, "HSE06": -1.87, "DD-PBE0": -2.79, "HISS": -2.51, "HSE06, relaxed": -1.9}, "formation_energy_eV": {"r²SCAN": -0.54, "HSE06": -0.63, "DD-PBE0": -1.03, "HISS": -0.81, "HSE06, relaxed": -0.66}, "of_which_the_images'_correction_in_r²SCAN_eV": 0.11, "to_add_for_a_free_energy_eV": {"against": "1 bar of F₂ and 0.2 bar of O₂", "100 °C": -0.07}}], "between_the_charges'_forms_in_r²SCAN_Å": {"+1 and −1": 2.9}, "levels_from_the_conduction_edge_eV": {"(+1/−1)": {"r²SCAN": 0.14, "HSE06": -0.01, "DD-PBE0": -0.42, "HISS": -0.28, "HSE06, relaxed": -0.05}}, "stablest_of_these_charges_at_the_conduction_edge,_before_any_hop": {"r²SCAN": "+1", "HSE06": "−1", "DD-PBE0": "−1", "HISS": "−1", "HSE06, relaxed": "−1"}, "those_methods_agree_on_it": false, "formation_energy_of_this_site's_bare_vacancy,_before_any_settling_elsewhere,_by_charge_eV": {"+2": {"r²SCAN": 4.3, "HSE06": 4.53, "DD-PBE0": 5.42, "HISS": 5.49, "HSE06, relaxed": 4.57}, "0": {"r²SCAN": 2.84, "HSE06": 2.63, "DD-PBE0": 2.69, "HISS": 3.02, "HSE06, relaxed": 2.63}}, "energy_of_filling_it_from_½F₂,_with_electrons_at_the_conduction_edge_eV": {"from charge 0 to +1": {"r²SCAN": -3.66, "HSE06": -3.24, "DD-PBE0": -2.88, "HISS": -3.26, "HSE06, relaxed": -3.2}, "from charge +2 to +1": {"r²SCAN": -5.12, "HSE06": -5.14, "DD-PBE0": -5.62, "HISS": -5.72, "HSE06, relaxed": -5.13}}, "if_it_parts_into_that_vacancy_and_a_distant_ion": {"added_ions_compared_in_this_cell": 2, "formation_energy_of_the_lowest_at_−1_eV": {"r²SCAN": -3.69, "HSE06": -3.56, "DD-PBE0": -4.03, "HISS": -4.16, "HSE06, relaxed": -3.6}, "its_sum_with_the_neutral_vacancy's_eV": {"r²SCAN": -0.85, "HSE06": -0.94, "DD-PBE0": -1.34, "HISS": -1.14, "HSE06, relaxed": -0.97}, "that_sum_over_the_searched_form_at_−1_eV": {"r²SCAN": -0.31, "HSE06": -0.31, "DD-PBE0": -0.31, "HISS": -0.33, "HSE06, relaxed": -0.3}, "level_(+1/−1)_with_that_sum,_from_the_conduction_edge_eV": {"r²SCAN": -0.02, "HSE06": -0.16, "DD-PBE0": -0.57, "HISS": -0.45, "HSE06, relaxed": -0.2}}, "notes": ["At charge −1 the ion lies 3.3 Å from its site, so that form may be better seen as an added ion near a neutral vacancy.", "In r²SCAN it's a shallow donor here, unless the ion can leave its site behind, and this form at −1 is at most metastable."], "note_on_the_runs": "A run of rough relaxations has up to four, with the time of all and the steps of the longest.", "run_times": ["rough r²SCAN relaxations of a search, in our DFT code, 30 runs (174 atoms): 85 to 1,459 s each on 4 vCPUs (AMD EPYC, Intel Xeon).", "relaxations with a learned potential, and not DFT (174 atoms): 6 s on one shared H100.", "r²SCAN relaxation and single point, in our DFT code, 2 runs (174 atoms): 183 to 239 s each on 8 vCPUs (AMD EPYC).", "single points in HSE06, DD-PBE0, HISS, with the search for lower states, in our DFT code, 2 runs (174 atoms): 43 to 52 s each on one H100.", "HSE06 relaxation and single point, in our DFT code, 2 runs (174 atoms): 26 to 28 s each on one H100.", "r²SCAN force constants by finite differences, in our DFT code, 3 runs (174 atoms): 225 to 277 s each on 8 vCPUs (AMD EPYC).", "the molecule F₂ in each method, with its modes, in our DFT code (2 atoms): 118 s on 8 vCPUs (AMD EPYC).", "the molecule O₂ in each method, in our DFT code (2 atoms): 42 s on one H200.", "rough r²SCAN relaxations of a search, in our DFT code (174 atoms): 9 s on one H200.", "r²SCAN relaxation and single point, in our DFT code (174 atoms): 19 s on one H200.", "single points in HSE06, DD-PBE0, HISS, with the search for lower states, in our DFT code (174 atoms): 41 s on one H200.", "HSE06 relaxation and single point, in our DFT code (174 atoms): 30 s on one H200.", "single points in r²SCAN, HSE06, DD-PBE0, HISS, with the search for lower states, in our DFT code (174 atoms): 136 s on one H200.", "single points in HSE06, with the search for lower states, in our DFT code (174 atoms): 39 s on one H200."]}